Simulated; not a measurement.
{"step": "CH* → C* + H*", "face": "CoSi₂(110)", "about": "Part of a network of reactions for the thermal atomic layer deposition of CoSi2 on itself. The slab was cut from the crystal at rev-vdW-DF2's lattice (a = 5.349 Å), and is 7.6 Å thick, with its lowest 60% of atoms held and Co and Si outermost. In rev-vdW-DF2 its surface energy is 16% above that of the lowest face that was tried, (111), at chemical potentials midway between those of the film's equilibria with its two neighbouring solids. In rev-vdW-DF2's tests of this slab with Cl, CO and an adatom, a finer k-mesh than the energies' moved an energy of adsorption by up to 0.03 eV (1.8%), a wider cell (where the site was the same) by 0.02 eV (1.3%), and more held layers by 0.03 eV (1.8%), where the percentages are of those energies' mean size.", "method": "Plane-wave PAW DFT in our DFT code. rev-vdW-DF2 made the structures and vibrations, from starts that learned potentials proposed, and r²SCAN+rVV10, optB88-vdW and RPBE are single points on those structures. optB88-vdW is close kin to rev-vdW-DF2, so their agreement shows little, and RPBE has no dispersion, so it binds large fragments too weakly. A star marks what is adsorbed. Each fragment is alone in its cell on a clean face, where a film that grows is crowded and rough. Energies are electronic, with no zero-point energy unless they say so. The slab is Co30Si60, with its lowest 54 atoms held, in a cell of 1.21 nm² by 22.5 Å, with a dipole correction. Its k-mesh is 2×2 shifted for structures and 3×3 shifted for energies, which are extrapolated from a Gaussian smearing of 0.2 eV. Each energy had a search for lower electronic states. rev-vdW-DF2's also tested for a magnet, and the other methods have spin only where it found one. Wavenumbers are with the slab held still, so by the reduced mass the stretch of a bond to one of its atoms is too low, by up to about half where that atom is much the lighter. Reactants and products are each at their lowest found, and apart, from runs that aren't among those timed here. Atoms count as bonded within 1.22 times the sum of their covalent radii plus 0.1 Å, and hollows of different stacking aren't told apart.", "search": "The learned potential PET-MAD began 18 scans and 40 guesses with the bonds half made, and refined the lowest, which it also tried at 24 other places. Another learned potential climbed from 32 copies of the lowest tops. DFT tried 1 of the lowest paths, and a lower one may exist. Moves between sites and conformers are taken to be faster than the step. One calculator jumped between all these structures, which is the likely cause of any warning on its trajectory's energy.", "known_errors": ["Against 15 barriers of small molecules on Ru, Rh, Ir and NiAl, derived from measurements (three are those of functionals that match molecular beams, one of them RPBE), the mean absolute error was 0.41 eV (46% of the mean size) in rev-vdW-DF2, 0.50 (55%) in r²SCAN+rVV10, 0.35 (39%) in optB88-vdW and 0.16 (18%) in RPBE. On average rev-vdW-DF2 put the 7 from the gas 0.56 eV (77%) too low, the 5 splittings on the surface 0.29 eV (31%) too low and the 3 recombinations 0.28 eV (22%) too high. In rev-vdW-DF2, 29 differences between them of over 0.2 eV (0.87 on average) were 58% off, and 86% had the right sign. So rev-vdW-DF2 missed our pass mark (0.2 eV and 25%, with differences under 50% off and 85% right in sign). RPBE met it. Trends between faces are barely tested. No measured case had a halogen, a precursor or a large ligand, or was on Mo or a silicide.", "A random 162 steps were searched again on PET-MAD alone, about three times as hard and from another seed. In rev-vdW-DF2 its top was over 0.1 eV lower (about 14% of a typical barrier) in 24, and that much higher in 11. Only 10 of the lower ones were converged saddles that lead to the products, and those were at most 0.5 eV lower.", "As a test of the program alone, VASP made r²SCAN+rVV10 single points on the same structures for 1099 steps of smaller fragments without spin. Its barriers differed from our DFT code's by a mean 0.004 eV (0.6% of their mean size), and by at most 0.03."], "outcome": "The top is a saddle that was converged on DFT's forces, with a negative curvature along its mode. DFT relaxations from its two sides gave the structures before and after it. Those could stop at 0.05 eV/Å, so either may be a shelf and no true minimum.", "top_above_the_reactants_eV": {"rev-vdW-DF2": 1.78, "r²SCAN+rVV10": 1.88, "optB88-vdW": 1.8, "RPBE": 1.86, "range": "0.10 eV, 5% of their mean size (0.10 eV without RPBE)"}, "reaction_energy_eV": {"rev-vdW-DF2": 0.91, "r²SCAN+rVV10": 0.86, "optB88-vdW": 0.91, "RPBE": 0.96, "range": "0.10 eV, 11% of their mean size (0.05 eV without RPBE)", "signs": "agree"}, "rates": {"about": "By transition-state theory, at kT/h over the highest in free energy of the top and the two sides, with no tunnelling, diffusion or count of equivalent paths. Where two fragments meet, a constant is per site, and is to be multiplied by both coverages. The adsorbate's atoms vibrate harmonically on a rigid slab, with imaginary modes and those under 50 cm⁻¹ raised to that, which understates the entropy of what is loosely bound.", "°C": [200, 300, 400], "forward": {"rev-vdW-DF2_zero_point_change_to_the_top_eV": -0.15, "rev-vdW-DF2_prefactor_over_the_top_at_300_°C_per_s": "1.3e+13", "log10_rate_constant_per_s": {"rev-vdW-DF2": [-4.4, -1.3, 0.9], "r²SCAN+rVV10": [-5.4, -2.1, 0.2], "optB88-vdW": [-4.6, -1.4, 0.8], "RPBE": [-5.2, -1.9, 0.4], "range": [1.0, 0.8, 0.7], "range_without_RPBE": [1.0, 0.8, 0.7]}}, "backward": {"rev-vdW-DF2_zero_point_change_to_the_top_eV": -0.06, "rev-vdW-DF2_prefactor_over_the_top_at_300_°C_per_s": "1.3e+13", "log10_rate_constant_per_s": {"rev-vdW-DF2": [4.3, 5.9, 7.0], "r²SCAN+rVV10": [2.8, 4.6, 6.0], "optB88-vdW": [4.1, 5.8, 6.9], "RPBE": [4.0, 5.7, 6.8], "range": [1.5, 1.3, 1.0], "range_without_RPBE": [1.5, 1.3, 1.0]}}}, "in_rev-vdW-DF2": {"apart": {"CH*": "C to 2 Co and 2 Si", "C*": "C to 2 Co and 2 Si", "H*": "H to 1 Co and 1 Si"}, "along_the_path": {"before": {"eV_against_the_top_on_the_structures_mesh": -1.79, "parting_C1–H2_Å": 1.1, "bonded": "C to 2 Co and 2 Si"}, "top": {"eV_against_the_top_on_the_structures_mesh": 0.0, "parting_C1–H2_Å": 1.75, "bonded": "C to 2 Co and 2 Si; H to 1 Co"}, "after": {"eV_against_the_top_on_the_structures_mesh": -0.71, "parting_C1–H2_Å": 2.88, "bonded": "C to 2 Co and 2 Si; H to 1 Co and 1 Si"}}, "at_the_top": {"bonds_to_the_slab_Å": {"C1–Si(s)": [1.83, 1.83], "C1–Co(s)": [1.87, 1.95], "H2–Co(s)": [1.54]}, "bader_charge_e": -1.86, "bader_charges_e": {"C1": -1.81, "H2": -0.05}, "work_function_eV": {"clean": 5.09, "with_it": 5.07}, "d_band_centre_of_the_bonded_atoms_when_clean_eV": -1.17, "largest_move_of_a_slab_atom_Å": 0.36, "wavenumbers_cm-1": "878i 380 425 541 739 1690", "structure_Å": "C1 0.00 0.00 0.73; H2 -0.47 1.46 1.58; Co(s) -0.57 1.65 0.05; Co(s) 0.62 -1.73 0.09; Si(s) 1.64 0.42 0.01; Si(s) -1.54 -0.71 0.02"}}, "run_times": ["a search for a fragment's poses with the learned potential PET-MAD (92 atoms): 138 s on 16 vCPUs (Intel Xeon).", "a search for a step's saddles with the learned potential PET-MAD (92 atoms): 1,176 s on 16 vCPUs (AMD EPYC).", "rev-vdW-DF2 search for a saddle and its ends in our DFT code, with the learned potential PET-MAD choosing the steps (92 atoms): 2,016 s on 16 vCPUs (Intel Xeon).", "rev-vdW-DF2 relaxation of a slab in our DFT code (90 atoms): 25 s on 16 vCPUs (AMD EPYC).", "rev-vdW-DF2 single point on a slab in our DFT code, with a search for lower electronic states, 3 runs (90 to 92 atoms): 28 to 439 s each on 16 vCPUs (AMD EPYC, Intel Xeon).", "r²SCAN+rVV10 single point on a slab in our DFT code, with a search for lower electronic states, 2 runs (90 to 92 atoms): 122 to 234 s each on 16 vCPUs (AMD EPYC, Intel Xeon).", "optB88-vdW single point on a slab in our DFT code, with a search for lower electronic states, 2 runs (90 to 92 atoms): 46 to 56 s each on 16 vCPUs (AMD EPYC, Intel Xeon).", "RPBE single point on a slab in our DFT code, with a search for lower electronic states, 2 runs (90 to 92 atoms): 50 to 66 s each on 16 vCPUs (Intel Xeon).", "searches for saddles and their ends with a learned potential, and not DFT (92 atoms): 16 s on one shared H100.", "rev-vdW-DF2 force constants of an adsorbate by finite differences in our DFT code (92 atoms): 209 s on 16 vCPUs (AMD EPYC)."]}